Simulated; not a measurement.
{"property": "hyperfine couplings of a paramagnetic defect, as ESR and ENDOR would see them", "host": "bixbyite In₂O₃", "formula": "In2O3", "defect": "a vacancy of O", "symbol": "v_O", "charge": 1, "spin_S": "1/2", "method": "Every coupling is calculated by DFT, and not measured, in the plane-wave PAW program VASP 6.6.1 (a patched build), with the tensors as in Szász, Hornos, Marsman and Gali (Phys. Rev. B 88, 075202). Each is under its method's name: the screened hybrid HSE06; DD-PBE0, an unscreened hybrid with a share of 1/ε∞ = 0.232 of exact exchange (with ε∞ from r²SCAN in our DFT code); the meta-GGA r²SCAN; or the GGA PBEsol. With less exact exchange a trapped carrier tends to spread further. The cell has 160 sites, on r²SCAN's lattice from our DFT code, with one mean-value k-point, a cutoff of 400 eV and the PAW files In_d and O. The starting structure and the spin came from an earlier search over sites, shapes and spins, in r²SCAN and HSE06 in our DFT code. HSE06 relaxed it at that spin, aiming at forces under 0.05 eV/Å. Each method was then made self-consistent at that one structure and spin, from HSE06's orbitals. To show the one k-point's error, which is probably smaller in the hybrids, PBEsol was also run on a 2×2×2 Monkhorst–Pack mesh. The contact term includes VASP's perturbative term for the core's polarisation at O, which VASP finds with a GGA's potential in every method. It leaves out the frozen core's polarisation at In. The calculation is scalar-relativistic, with no spin–orbit coupling, and so has no g shift and no orbital term. It has no vibrations either. Nuclear spins, moments and abundances are from EasySpin's table, after Stone (IAEA INDC(NDS)-0658 and 0650).", "lab_check": "For nuclei other than transition-metal guests' own, the method passed its check against 73 measured couplings of 45 centres: HSE06's median error in a coupling's size was 7%, with 65 within 30%. DD-PBE0's was 7%, r²SCAN's 10% and PBEsol's 19%. HSE06's median error in 16 measured quadrupole couplings' sizes was 8%, and 58 of 71 centres had the point group of their source's model. Signs weren't checked, and many of the measured values were read from abstracts or from others' tables. Another 8 measured centres have no finished calculation.", "known_error": "In tests in HSE06 on a few centres, the largest coupling of the atom with the most spin changed by up to 7% in a cell twice as large (5 centres, in SiC, AlN, Si₃N₄ and HfO₂), by up to 3% with a higher cutoff and finer grids (9 centres), and by under 1% when relaxed further (10). In the first two of those tests, weaker couplings changed by up to 11% and 6%. All of those were at the Γ point. For five more centres in smaller cells of InGaZnO₄, In₂O₃ and ZnO, three of them at a mean-value point, the higher cutoff and finer grids changed none by over 4%. In narrower gaps the spin reaches further, and the errors are larger: for Se⁺ in Si, in PBEsol, 512 sites on a mesh changed the nearest Si's coupling by about 20%, and a weaker one by over a factor of two. Each PAW file was tested on a few small radicals or free ions, against all-electron X2C in PySCF in the same functional, with the coupling's operator by our own code. Each isotope below has VASP's error in a for the worst test with s-like spin, and for the worst with pure p or d spin, whose a comes from polarisation alone, where there was such a test. Those errors are percentages of the all-electron HSE06 value, and a positive one lies on the side away from zero. With p or d spin, much of r²SCAN's and PBEsol's difference from HSE06 in a is this error in the core's treatment, so b and the atoms' spins compare the functionals more fairly. The field gradients weren't tested in that way. Quadrupole couplings of B, Zn, Ga, Ge and In may be somewhat off. Searching 61 defects again, with three times the random moves, found a lower state at 7 of their 183 stable charges (4%).", "definitions": "Couplings are for H = S·A·I, with the state's whole spin S, and include the sign of the isotope's magnetic moment. The isotropic part a is the contact term. The axial part b is half of the dipolar principal value of largest size, so an axial tensor has a + 2b along its axis and a − b across it. At g = 2, 28.0 MHz splits a line by 1 mT. Vzz is the electric field gradient's principal value of largest size, and η is |Vxx − Vyy|/|Vzz|. In the methods other than HSE06, b and Vzz are from the principal values whose axes lie nearest to HSE06's. An atom's spin is the net spin, in electrons, of all the space that is nearer to it than to any other atom, so a vacancy's is shared among its neighbours. The parts by angular momentum are those within its PAW sphere, which misses much of a diffuse orbital and can take in some of a neighbour's. Places are in Å from the defect's middle. They and the axes are in the Cartesian frame of the primitive cell below. A small v is a vacancy.", "notes": ["In HSE06 14% of the net spin lies on the half of the cell's atoms that are furthest from the defect and from its main spins, so its couplings probably depend on the cell's size.", "In PBEsol on the mesh a level is partly filled, or a filled one lies above an empty one, so there the state isn't a gapped ground state at this spin."], "structure_in_HSE06": {"in_words": "A 4-fold site of O is empty.", "atoms_as_element_x_y_z_spin": ["In 1.17 1.62 1.01 0.12", "In -1.52 -1.42 1.01 0.09", "In -1.51 1.24 -1.30 0.06", "In 0.85 -1.46 -1.71 0.07", "O -0.07 2.59 -0.45 0.05", "O -0.41 0.04 -2.63 0.04", "O -0.44 -2.64 -0.39 0.03", "O -2.68 -0.36 -0.44 0.03", "O 2.15 -0.02 1.86 0.04"]}, "spin_on_all_atoms_by_element": {"HSE06": {"In": 0.5, "O": 0.5}, "DD-PBE0": {"In": 0.49, "O": 0.51}, "r²SCAN": {"In": 0.46, "O": 0.54}, "PBEsol": {"In": 0.42, "O": 0.58}, "PBEsol on the mesh": {"In": 0.42, "O": 0.58}}, "isotopes": {"¹¹⁵In": {"I": "9/2", "γ/2π_MHz/T": 9.386, "Q_barn": 0.77, "natural_abundance_percent": 95.71, "tests_on_radicals": {"with s-like spin": {"all_electron_a_in_HSE06_MHz": 3007, "VASP's_error_percent": {"HSE06": -3, "r²SCAN": 0, "PBEsol": 1}}, "with pure p spin": {"all_electron_a_in_HSE06_MHz": -489, "VASP's_error_percent": {"HSE06": -3, "r²SCAN": 2, "PBEsol": -2}}, "VASP's_error_in_b_in_HSE06_percent": 0}}, "¹⁷O": {"I": "5/2", "γ/2π_MHz/T": -5.774, "Q_barn": -0.0256, "natural_abundance_percent": 0.038, "tests_on_radicals": {"with s-like spin": {"all_electron_a_in_HSE06_MHz": -275, "VASP's_error_percent": {"HSE06": 3, "r²SCAN": 15, "PBEsol": 6}}, "with pure p spin": {"all_electron_a_in_HSE06_MHz": -58.8, "VASP's_error_percent": {"HSE06": 5, "r²SCAN": 69, "PBEsol": 19}}, "VASP's_error_in_b_in_HSE06_percent": 2}}}, "about_the_shells": "No symmetry was imposed on the runs. The approximate point group has those of the crystal's operations that keep the nearby atoms within 0.07 Å (0.2 Å in a flexible network, if its bonds match), and the main spins and their couplings within 15%, in HSE06 or on a mesh if one was run. Spins and tensors are averaged over it, since the supercell and its k-point often have less symmetry than the defect. Where they split like nuclei by more than that, the group found is too low. A shell is the nuclei of one element that lie about as far from the defect's middle and whose principal values match within about 5% of the largest, by symmetry or by chance. Its values are their mean, and its place, neighbours and axis are those of one of them. Only the defect's own atoms, those with the most spin and the most strongly coupled are given, and none that lies nearly as close to the defect's image in the next cell. The values are for one frozen structure, whose spin can be gathered on fewer atoms than ESR finds. A real centre that hops or tunnels between like distortions shows their average, and one on another of the host's sites may differ.", "approximate_point_group": "C1", "shells": [{"nucleus": "¹¹⁵In", "count": 1, "role": "the one with the most spin in HSE06", "place_Å": "1.17 1.62 1.01", "neighbours": "5 O at 2.08 to 2.19 Å", "spin_on_each_atom": {"HSE06": 0.118, "DD-PBE0": 0.116, "r²SCAN": 0.102, "PBEsol": 0.067, "PBEsol on the mesh": 0.075}, "spin_in_its_sphere_in_HSE06": {"s": 0.029, "p": 0.013, "d": 0.005}, "isotropic_a_MHz": {"HSE06": 823, "DD-PBE0": 806, "r²SCAN": 766, "PBEsol": 560, "PBEsol on the mesh": 609}, "axial_b_MHz": {"HSE06": 17.2, "DD-PBE0": 16.9, "r²SCAN": 14.8, "PBEsol": 8.65, "PBEsol on the mesh": 10.4}, "principal_values_in_HSE06_MHz": [857, 806, 805], "axis_of_b_in_HSE06": "0.52 0.74 0.42", "quadrupole_coupling_eQVzz/h_MHz": {"HSE06": -185, "DD-PBE0": -184, "r²SCAN": -173, "PBEsol": -177, "PBEsol on the mesh": -176}, "η_in_HSE06": 0.73}, {"nucleus": "¹¹⁵In", "count": 1, "place_Å": "-1.52 -1.42 1.01", "from_the_nearest_atom_with_the_most_spin_Å": 4.06, "neighbours": "5 O at 2.11 to 2.16 Å", "spin_on_each_atom": {"HSE06": 0.094, "DD-PBE0": 0.092, "r²SCAN": 0.08, "PBEsol": 0.054, "PBEsol on the mesh": 0.061}, "spin_in_its_sphere_in_HSE06": {"s": 0.024, "p": 0.01, "d": 0.004}, "isotropic_a_MHz": {"HSE06": 688, "DD-PBE0": 676, "r²SCAN": 634, "PBEsol": 492, "PBEsol on the mesh": 546}, "axial_b_MHz": {"HSE06": 14.1, "DD-PBE0": 13.8, "r²SCAN": 11.8, "PBEsol": 7.34, "PBEsol on the mesh": 8.16}, "principal_values_in_HSE06_MHz": [716, 674, 673], "axis_of_b_in_HSE06": "0.68 0.68 -0.29", "quadrupole_coupling_eQVzz/h_MHz": {"HSE06": 225, "DD-PBE0": 225, "r²SCAN": 213, "PBEsol": 222, "PBEsol on the mesh": 221}, "η_in_HSE06": 0.28}, {"nucleus": "¹¹⁵In", "count": 1, "place_Å": "-1.51 1.24 -1.30", "from_the_nearest_atom_with_the_most_spin_Å": 3.56, "neighbours": "5 O at 2.07 to 2.20 Å", "spin_on_each_atom": {"HSE06": 0.06, "DD-PBE0": 0.059, "r²SCAN": 0.05, "PBEsol": 0.037, "PBEsol on the mesh": 0.041}, "spin_in_its_sphere_in_HSE06": {"s": 0.018, "p": 0.004, "d": 0.001}, "isotropic_a_MHz": {"HSE06": 503, "DD-PBE0": 497, "r²SCAN": 458, "PBEsol": 394, "PBEsol on the mesh": 414}, "axial_b_MHz": {"HSE06": 6.9, "DD-PBE0": 6.77, "r²SCAN": 5.49, "PBEsol": 3.72, "PBEsol on the mesh": 4.08}, "principal_values_in_HSE06_MHz": [516, 496, 495], "axis_of_b_in_HSE06": "0.60 -0.49 0.63", "quadrupole_coupling_eQVzz/h_MHz": {"HSE06": -105, "DD-PBE0": -106, "r²SCAN": -101, "PBEsol": -105, "PBEsol on the mesh": -105}, "η_in_HSE06": 0.83}, {"nucleus": "¹¹⁵In", "count": 1, "place_Å": "0.85 -1.46 -1.71", "from_the_nearest_atom_with_the_most_spin_Å": 4.12, "neighbours": "5 O at 2.10 to 2.18 Å", "spin_on_each_atom": {"HSE06": 0.067, "DD-PBE0": 0.066, "r²SCAN": 0.056, "PBEsol": 0.039, "PBEsol on the mesh": 0.044}, "spin_in_its_sphere_in_HSE06": {"s": 0.015, "p": 0.005, "d": 0.003}, "isotropic_a_MHz": {"HSE06": 429, "DD-PBE0": 423, "r²SCAN": 393, "PBEsol": 320, "PBEsol on the mesh": 347}, "axial_b_MHz": {"HSE06": 9.06, "DD-PBE0": 8.91, "r²SCAN": 7.26, "PBEsol": 4.39, "PBEsol on the mesh": 5.5}, "principal_values_in_HSE06_MHz": [447, 420, 419], "axis_of_b_in_HSE06": "-0.17 0.66 0.73", "quadrupole_coupling_eQVzz/h_MHz": {"HSE06": 310, "DD-PBE0": 310, "r²SCAN": 298, "PBEsol": 309, "PBEsol on the mesh": 307}, "η_in_HSE06": 0.13}, {"nucleus": "¹¹⁵In", "count": 1, "place_Å": "-4.31 -1.34 -1.58", "from_the_nearest_atom_with_the_most_spin_Å": 6.74, "neighbours": "6 O at 2.13 to 2.22 Å", "spin_on_each_atom": {"HSE06": 0.008, "DD-PBE0": 0.008, "r²SCAN": 0.007, "PBEsol": 0.008, "PBEsol on the mesh": 0.007}, "spin_in_its_sphere_in_HSE06": {"s": 0.006, "p": 0.002}, "isotropic_a_MHz": {"HSE06": 168, "DD-PBE0": 168, "r²SCAN": 174, "PBEsol": 181, "PBEsol on the mesh": 159}, "axial_b_MHz": {"HSE06": 1.85, "DD-PBE0": 1.84, "r²SCAN": 1.5, "PBEsol": 1.06, "PBEsol on the mesh": 1.27}, "principal_values_in_HSE06_MHz": [172, 167, 167], "axis_of_b_in_HSE06": "0.77 0.46 0.43", "quadrupole_coupling_eQVzz/h_MHz": {"HSE06": -118, "DD-PBE0": -118, "r²SCAN": -113, "PBEsol": -115, "PBEsol on the mesh": -114}, "η_in_HSE06": 0.3}, {"nucleus": "¹¹⁵In", "count": 1, "place_Å": "-1.44 3.72 0.97", "from_the_nearest_atom_with_the_most_spin_Å": 3.36, "neighbours": "6 O at 2.17 to 2.28 Å", "spin_on_each_atom": {"HSE06": 0.007, "DD-PBE0": 0.007, "r²SCAN": 0.007, "PBEsol": 0.007, "PBEsol on the mesh": 0.007}, "spin_in_its_sphere_in_HSE06": {"s": 0.006}, "isotropic_a_MHz": {"HSE06": 168, "DD-PBE0": 169, "r²SCAN": 177, "PBEsol": 190, "PBEsol on the mesh": 166}, "axial_b_MHz": {"HSE06": 0.63, "DD-PBE0": 0.63, "r²SCAN": 0.51, "PBEsol": 0.35, "PBEsol on the mesh": 0.45}, "principal_values_in_HSE06_MHz": [169, 167, 167], "axis_of_b_in_HSE06": "0.73 -0.35 -0.58", "quadrupole_coupling_eQVzz/h_MHz": {"HSE06": 175, "DD-PBE0": 174, "r²SCAN": 165, "PBEsol": 169, "PBEsol on the mesh": 169}, "η_in_HSE06": 0.3}, {"nucleus": "¹¹⁵In", "count": 1, "place_Å": "-1.43 -3.88 -1.92", "from_the_nearest_atom_with_the_most_spin_Å": 6.75, "neighbours": "6 O at 2.12 to 2.23 Å", "spin_on_each_atom": {"HSE06": 0.007, "DD-PBE0": 0.007, "r²SCAN": 0.007, "PBEsol": 0.007, "PBEsol on the mesh": 0.006}, "spin_in_its_sphere_in_HSE06": {"s": 0.006, "p": 0.001}, "isotropic_a_MHz": {"HSE06": 155, "DD-PBE0": 155, "r²SCAN": 159, "PBEsol": 166, "PBEsol on the mesh": 149}, "axial_b_MHz": {"HSE06": 1.26, "DD-PBE0": 1.25, "r²SCAN": 0.99, "PBEsol": 0.61, "PBEsol on the mesh": 0.91}, "principal_values_in_HSE06_MHz": [157, 154, 153], "axis_of_b_in_HSE06": "0.63 0.45 0.64", "quadrupole_coupling_eQVzz/h_MHz": {"HSE06": -110, "DD-PBE0": -110, "r²SCAN": -105, "PBEsol": -107, "PBEsol on the mesh": -107}, "η_in_HSE06": 0.51}, {"nucleus": "¹⁷O", "count": 1, "place_Å": "-0.07 2.59 -0.45", "from_the_nearest_atom_with_the_most_spin_Å": 2.15, "neighbours": "4 In at 2.15 to 2.28 Å", "spin_on_each_atom": {"HSE06": 0.049, "DD-PBE0": 0.049, "r²SCAN": 0.045, "PBEsol": 0.034, "PBEsol on the mesh": 0.036}, "spin_in_its_sphere_in_HSE06": {"s": 0.008, "p": 0.024}, "isotropic_a_MHz": {"HSE06": -72.6, "DD-PBE0": -72.1, "r²SCAN": -63.3, "PBEsol": -49.7, "PBEsol on the mesh": -53.0}, "core's_part_of_a_in_HSE06_MHz": 2.68, "axial_b_MHz": {"HSE06": -5.58, "DD-PBE0": -5.56, "r²SCAN": -5.01, "PBEsol": -3.33, "PBEsol on the mesh": -3.28}, "principal_values_in_HSE06_MHz": [-83.7, -67.4, -66.5], "axis_of_b_in_HSE06": "-0.08 0.94 -0.32", "quadrupole_coupling_eQVzz/h_MHz": {"HSE06": -1.45, "DD-PBE0": -1.45, "r²SCAN": -1.49, "PBEsol": -1.53, "PBEsol on the mesh": -1.48}, "η_in_HSE06": 0.91}], "agreement_between_methods": {"about": "Each is against HSE06. The overlap is 1 − Σ|s − s′|/Σ(|s| + |s′|) over all atoms, and is 1 where their spins are the same. The counts and the mean are over the shells above that have a principal value of 5 MHz or more in HSE06, and the mean is of the changes' sizes, in the principal value whose axis lies nearest to that of HSE06's largest. DD-PBE0 has nearly HSE06's share of exact exchange in this host, so their agreement is little test.", "DD-PBE0": {"overlap_of_the_atoms'_spins": 0.99, "shells_with_the_same_sign_of_a": "8 of 8", "same_strongest_shell": true, "mean_change_in_the_largest_principal_value_percent": 1}, "r²SCAN": {"overlap_of_the_atoms'_spins": 0.93, "shells_with_the_same_sign_of_a": "8 of 8", "same_strongest_shell": true, "mean_change_in_the_largest_principal_value_percent": 7}, "PBEsol": {"overlap_of_the_atoms'_spins": 0.78, "shells_with_the_same_sign_of_a": "8 of 8", "same_strongest_shell": true, "mean_change_in_the_largest_principal_value_percent": 21}}, "host_crystal": {"space_group": "Ia-3", "primitive_cell_Å": ["5.0785 5.0785 5.0785", "5.0785 -5.0785 -5.0785", "-5.0785 5.0785 -5.0785"], "supercell_matrix": [[-1, 1, 0], [-1, -1, -2], [-1, -2, -1]], "nearest_image_Å": 14.4}, "run_times": ["a rough start in PBEsol or PBEsol+U, an HSE06 relaxation, and the couplings in HSE06 and then in the three other methods, and in PBEsol on a mesh, in VASP (159 atoms): 13,182 s on 32 vCPUs (AMD EPYC)."]}